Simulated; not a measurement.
{"formula": "NaYSn2Cl8", "space_group": "P2/m", "property": "refractive index and optical absorption", "method": {"name": "r²SCAN+rVV10 by independent particles, moved to HSE06's gap, without excitons, local fields, phonons or spin–orbit coupling", "program": "dft", "known_error": "In our tests on 54 crystals with direct gaps over 1.2 eV, it missed the refractive index measured below the gap by 3% on average, while Abbe numbers were about a quarter too high, and absorption near the edge was often only half the measured."}, "notes": ["The onsets share the error of HSE06's gap. In our tests on 31 oxides and halides of Zn, Cd, Ga, In, Ge, Sn or Sb, HSE06's gap was nearly always narrower than the measured one, by 0.55 eV on average.", "Coordinates of k are in the reciprocal axes of the conventional cell.", "The remaining notes are on the crystal's structure and ground state.", "The gap of a halide in r²SCAN+rVV10 is typically 25 to 35% too narrow, by our tests."], "caution": "Some of these results are doubtful; see the notes after them.", "values": {"refractive_index_at_long_wavelengths": 1.93, "electronic_permittivity": 3.74, "refractive_index_at_589_nm": 2.0, "refractive_index_at_589_nm_by_polarisation": {"at 36° from a": 1.99, "along b": 2.0, "at 37° from c": 2.01}, "birefringence_at_long_wavelengths": 0.016, "birefringence_at_589_nm": 0.025, "abbe_number": 18, "onset_of_direct_absorption_at_1_per_μm_eV": 4.02, "onset_above_band_gap_eV": 0.07, "onset_of_direct_absorption_at_10_per_μm_eV": 4.23, "direct_absorption_at_589_nm_per_μm": 0, "efficiency_of_an_ideal_solar_cell_0.5_μm_thick_by_direct_absorption_percent": 0.0}, "structure": {"cell": {"a": 6.317, "b": 8.195, "c": 6.629, "beta": 91.07}, "sites": [["Na", "1a", 0, 0, 0], ["Y", "1b", 0, 0.5, 0], ["Sn", "2l", 0.5, 0.2451, 0.5], ["Cl", "2m", 0.2627, 0, 0.6515], ["Cl", "2n", 0.2212, 0.5, 0.6692], ["Cl", "4o", 0.2402, 0.2599, 0.1446]], "relaxed_in": "r²SCAN+rVV10", "starting_structure": "a calculated one from the Alexandria database"}, "ground_state": {"method": "r²SCAN+rVV10", "program": "dft", "energy_above_hull_meV_per_atom": 47, "magnetic_order": "none"}, "notes_on_the_results": {"notes": ["Every transition is moved up by 0.59 eV, which makes the least direct gap 3.96 eV, as in HSE06. That is also its band gap, to within 0.02 eV.", "The transition across r²SCAN+rVV10's least direct gap, at the zone-boundary point k = (0.5, 0, 0), is forbidden or nearly so: its Kane energy 2|p|²/m is under 0.01 eV. The first transition at that point whose mean Kane energy is 1 eV or more lies 0.58 eV higher.", "Some polarisation reaches 1 per μm at 4.00 eV, and at 4.36 eV all of them do, a spread of 0.36 eV. The first polarisation lies at 32° from c and the last along b, 90° apart.", "Up to 11 eV, the mean ε₂, smoothed by 0.1 eV, has peaks of 4.5 at 4.9 eV and 5.5 at 6.9 eV.", "Spin–orbit coupling, which is left out, narrows the least direct gap by 0.11 eV, and may move the onsets by as much."]}, "run_times": {"this_property": ["HSE06 single point with band energies (12 atoms, 16 k-points, bands at 5 k-points): 19 s on 16 vCPUs (Intel Xeon).", "r²SCAN+rVV10 single point with independent-particle optics (12 atoms, 54 k-points, 118 bands, k·p interpolation between the k-points): 99 s on 4 vCPUs (Intel Xeon).", "r²SCAN+rVV10 single point with independent-particle optics (12 atoms, 54 k-points, 1 k-point for the optics, 32 empty bands): 43 s on 4 vCPUs (Intel Xeon).", "Together these used 15 vCPU-minutes."]}}